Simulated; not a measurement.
{"formula": "Ca2ScRh4As3", "space_group": "P-4m2", "property": "surface energy and work function", "of": {"face": "(0 0 1)", "terminations": ["half a plane of Rh, with Ca at 1.25 Å beneath it as cut", "half a plane of Rh, with ScAs at 1.64 Å beneath it as cut"]}, "method": {"name": "r²SCAN on a slab", "program": "dft", "known_error": "In our r²SCAN tests, work functions were 0.2 eV too low on average and up to 0.7 (37 faces of 16 crystals), and five elements' mean surface energies within 21% of measurement; compounds' are untested."}, "notes": ["The surface stress is rough: in our test on one face of a metal, it went from 0.8 to 1.9 N/m with the mesh and the thickness.", "The cut leaves half of one plane on each side, and a face that ends in a whole plane can have very different values.", "The slab's two sides differ, so its energy and stress are their means, and any pair of numbers is in the order of the terminations.", "The slab is bare and stoichiometric. A learned potential (PET-OMat) chose its cut and starting positions, from which r²SCAN relaxed it, with its middle held. A reconstruction may have been missed, and no other thickness was tried."], "structure": {"cell": {"a": 4.063, "c": 10.961}, "sites": [["Ca", "2g", 0, 0.5, 0.2643], ["Sc", "1a", 0, 0, 0], ["Rh", "1c", 0.5, 0.5, 0.5], ["Rh", "1d", 0, 0, 0.5], ["Rh", "2g", 0, 0.5, 0.8501], ["As", "1b", 0.5, 0.5, 0], ["As", "2g", 0, 0.5, 0.6309]], "relaxed_in": "r²SCAN", "starting_structure": "a calculated one from the Alexandria database", "slab": {"atoms": 20, "thickness_A": 11.0, "surface_cell": {"a": 4.06, "b": 8.12, "gamma": 90.0}}}, "values": {"mean_surface_energy_J_per_m2": 1.16, "work_function_eV": [3.26, 3.56], "mean_tensile_surface_stress_averaged_over_directions_N_per_m": 2.4, "outer_atoms_move_out_from_slab_middle_A": [{"Rh": -0.2}, {"Rh": -0.03}]}, "ground_state": {"method": "r²SCAN", "program": "dft", "energy_above_hull_meV_per_atom": 39, "magnetic_order": "none"}, "notes_on_the_results": {"notes": ["The cut breaks 12.1 Ca–As (3.54 Å), 9.1 Rh–As (2.40 to 2.61 Å) and 6.1 Sc–Rh (2.61 Å) bonds per nm², for the two new faces together.", "Another cut of this face gives 1.27 J/m², as the mean of its two sides."]}, "run_times": {"this_property": ["The learned potential PET-OMat, first guess at the structure, which DFT may not use (10 atoms): 11 s on 4 vCPUs (AMD EPYC).", "The learned potential PET-OMat, screening and relaxations of candidate slabs, 3 runs (at most 112 atoms): from 30 s (1 face) to 4.4 min (13 faces) on 16 vCPUs (AMD EPYC), summing to 5.5 min.", "r²SCAN relaxation in a fixed cell, 4 runs (cell with vacuum): from 19 s (10 atoms, 81 k-points, 4 steps) to 1.8 min (50 atoms, 21 k-points, 5 steps) on 16 vCPUs, summing to 3.7 min.", "r²SCAN single point, 7 runs: from 16 s (10 atoms, 1,176 k-points) to 2.6 min (20 atoms, 588 k-points) on 16 vCPUs, summing to 8.7 min.", "r²SCAN single point (10 atoms, 196 k-points, cell with vacuum): 80 s on 4 vCPUs (Intel Xeon).", "Together these used 4.9 vCPU-hours.", "These runs were for 4 cuts of its faces together."]}}